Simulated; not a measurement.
{"formula": "MoSeS", "space_group": "P6_3mc", "property": "Pockels effect", "method": {"name": "r²SCAN perturbation theory for χ⁽²⁾, the Raman tensors and the Born charges, and r²SCAN+rVV10 finite displacements for the vibrations at Γ, in a clamped cell at 0 K and at low optical frequency", "program": "The DFT code, with our own scripts for combining those by Veithen, Gonze and Ghosez's formula", "known_error": "In our tests on three crystals whose gaps in r²SCAN are under 1.5 eV, CdSe's r was 0.9 times the measured one, GaAs's 1.4 times, and CuCl's had the wrong sign."}, "notes": ["r is in Voigt's notation, with x along a and z along c. Symmetry gives the entries that aren't listed, and all change sign in the inverted crystal.", "Each largest value is over all polarisations of the light and directions of the field. The field's sense, which isn't given, is the one that makes r positive, and its parts' signs follow that.", "A field E changes the refractive index n by −n³rE/2."], "caution": "The crystal's structure or ground state is in some doubt; see the notes after the results.", "structure": {"cell": {"a": 3.238, "c": 12.733}, "sites": [["Mo", "2b", "1/3", "2/3", 0], ["Se", "2b", "1/3", "2/3", 0.367], ["S", "2b", "1/3", "2/3", 0.6195]], "relaxed_in": "r²SCAN+rVV10", "starting_structure": "a calculated one from the Open Quantum Materials Database"}, "values": {"largest_r_pm_per_V": 5.17, "largest_n3r_pm_per_V": 82.9, "largest_n3r_over_the_permittivity_along_the_field_pm_per_V": 12.9, "of_the_largest_r": {"light_polarised": "along c", "field": "along c", "electrons_part_pm_per_V": 4.71, "ions_part_pm_per_V": 0.46, "clamped_permittivity_along_the_field": 6.41, "vibrations_that_give_most": [{"frequency_cm-1": 297, "part_pm_per_V": 0.56, "kinetic_energy": "61% on Se, 21% on Mo and 18% on S"}, {"frequency_cm-1": 441, "part_pm_per_V": -0.1, "kinetic_energy": "67% on S and 32% on Mo"}]}, "r_pm_per_V": {"r33": 5.17, "r51": 0.18, "r13": 0.12}, "electrons_parts_pm_per_V": {"r33": 4.71, "r51": 0.14, "r13": 0.06}, "ions_parts_pm_per_V": {"r33": 0.46, "r51": 0.04, "r13": 0.06}, "refractive_indices_for_light_polarised": {"across c": 3.93, "along c": 2.522}}, "ground_state": {"method": "r²SCAN+rVV10", "program": "dft", "energy_above_hull_meV_per_atom": 6, "magnetic_order": "none"}, "notes_on_the_results": {"notes": ["The electrons' response keeps r²SCAN's own gap, which is about 1.1 eV on its k-mesh, though a mesh can miss the band edges. The cell is clamped, as above its acoustic resonances, so the part that a piezoelectric strain adds is left out.", "The product n³r is largest for about the same light and field as r.", "The ratio of n³r to the clamped permittivity along the field is largest for about the same light and field as r.", "The remaining notes are on the crystal's structure and ground state.", "At its size, the gap in r²SCAN+rVV10 is typically 20 to 40% too narrow, by our tests, and can be under half the real one."]}, "run_times": {"this_property": ["r²SCAN DFPT Raman tensors and χ⁽²⁾ with their ground state (6 atoms, 98 k-points, 243-point k-mesh for the density and further k-points of its own for the field's response): 70 s on 16 vCPUs (AMD EPYC).", "r²SCAN+rVV10 finite-difference Γ-point phonons with their ground state (6 atoms, 243 k-points): 18 s on 16 vCPUs (AMD EPYC).", "r²SCAN DFPT permittivity and Born charges with their ground state (6 atoms, 243 k-points, further k-points of its own for the field's response): 13 s on 4 vCPUs (AMD EPYC).", "Together these used 24 vCPU-minutes."]}}